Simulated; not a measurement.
{"formula": "MgCr6Ge6", "space_group": "Amm2", "property": "magnetic ground state among collinear orders", "method": {"name": "r²SCAN", "program": "dft", "known_error": "On metals of V to Ni other than oxides and halides in our tests, it told rightly whether a magnet has a net moment or is an antiferromagnet in 82 of 96, made strong magnets' net moments 14% too large on average, and gave moments to 13 of 22 that have no magnetic order. Its competing phases and elements may have used any of our builds. Put on one zero, their energies agreed within 0.13 meV per atom in nine of ten, but about one magnetic run in fifty ended in another state."}, "notes": ["The moments are spins alone, and a site's is that within a sphere whose radius is about 0.4 of its atom's shortest bond.", "A label such as Cr1 counts that element's sites, in the structure's order.", "r²SCAN puts the magnetic metals Cr, Fe and Co too low in energy beside many of their compounds, so one that has been made can seem unstable, most of all where that element is among its competing phases.", "Plain r²SCAN's moments in the antiferromagnetic metals that we tested were about right where the measured ones are large, but 1 to 2 μB too high where those are about 2 μB or less. Plain r²SCAN also gives moments, small or large, to many metals that have no magnetic order.", "r²SCAN's large moments on Cr made several metals' volumes over 5% too large in our tests."], "caution": "Some of these results are doubtful; see the notes after them.", "structure": {"cell": {"a": 8.219, "b": 9.368, "c": 5.211}, "sites": [["Mg", "2a", 0, 0, 0], ["Cr", "4c", 0.2505, 0, 0.4716], ["Cr", "8f", 0.2505, 0.243, 0.2538], ["Ge", "4c", 0.338, 0, 0.973], ["Ge", "4d", 0, 0.1643, 0.5048], ["Ge", "4e", 0.5, 0.1648, 0.5098]], "relaxed_in": "r²SCAN", "starting_structure": "a guess, made by putting other elements into another crystal's structure, and relaxing or resizing it with learned potentials"}, "values": {"magnetic_order": "antiferromagnetic", "kind_of_order_is_decided_in_this_method": true, "net_moment_μB_per_formula_unit": 0.0, "site_moments_μB": {"Cr1": [2.79, -2.79], "Cr2": [2.7, -2.7], "Ge2": [0.05, -0.05], "Ge3": [0.05, -0.05], "Ge1": [0.07, -0.07]}, "list_of_orders": [{"order": "the ground state's order (spins opposed in 2/3 of the Cr–Cr pairs at 2.66 Å, none at 4.10 Å and 1/3 at 4.60 Å)", "energy_meV_per_magnetic_atom": -269}, {"order": "spins opposed in 2/3 of the Cr–Cr pairs at 2.66 Å, none at 4.10 Å and 2/3 at 4.60 Å", "energy_meV_per_magnetic_atom": -246}, {"order": "spins opposed in 2/3 of the Cr–Cr pairs at 2.66 Å, all at 4.10 Å and 2/3 at 4.60 Å", "energy_meV_per_magnetic_atom": -155}, {"order": "spins opposed in 2/3 of the Cr–Cr pairs at 2.66 Å, all at 4.10 Å and 1/3 at 4.60 Å", "energy_meV_per_magnetic_atom": -153}, {"order": "parallel spins", "energy_meV_per_magnetic_atom": 0}]}, "ground_state": {"method": "r²SCAN", "program": "dft", "energy_above_hull_meV_per_atom": 13}, "notes_on_the_results": {"notes": ["By their coarse meshes of k-points, the list's energies can be several meV off.", "The crystal's relaxation began in space group P6/mmm with 13 atoms in the primitive cell, and didn't keep that symmetry.", "Spins are opposed in all of the Cr1–Cr2 pairs at 2.54 Å and in all of the Cr2–Cr2 pairs at 2.61 Å. The spins form (001) layers 1.1 to 1.5 Å apart, two up and two down. In the usual hexagonal axes of the undistorted crystal, they are (110) layers.", "This is the lowest state found from 30 collinear starts. The list's distances and energies, per Cr, are from rougher runs with fewer k-points, on one structure from earlier in the search, far from the final one. With the two compared states relaxed and with the full k-points, this state lies 305 meV per Cr below parallel spins. The list leaves out further states, from +9.0 up.", "By our own fit to the orders' energies, the Cr–Cr pairs at 2.66 Å favour opposed spins, yet this order has 1/3 of them parallel. So a non-collinear order, which this search leaves out, is likely to be lower."]}}